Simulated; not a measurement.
{"formula": "SrNiSn", "space_group": "C2/m", "property": "Bader charges", "method": {"name": "r²SCAN, with Bader's analysis of the density", "program": "our DFT code", "known_error": "In our tests on over 100 crystals, our DFT code's and VASP's mean charges of an element differed by 0.01 e in the median, and by about 0.3 e at most, in perchlorates, where our DFT code's match a calculation with all the electrons."}, "notes": ["A Bader charge is not an oxidation state: in a salt it's usually smaller, and in an alloy it also counts how the atoms share the space.", "Our own script averages the atoms' charges, and gives any maximum of the density on a bond between two like atoms of a non-metal or metalloid to those atoms.", "Electrons between the atoms, as in an electride, count as an atom's unless the density has a maximum there.", "The values leave out spin–orbit coupling."], "values": {"mean_charges_e": {"Sr": 1.35, "Ni": -0.66, "Sn": -0.69}, "mean_basin_volumes_Å3": {"Sr": 20.8, "Ni": 20.0, "Sn": 34.6}}, "structure": {"cell": {"a": 12.326, "b": 4.4, "c": 5.682, "beta": 101.77}, "sites": [["Sr", "4i", 0.1153, 0, 0.3189], ["Ni", "4i", 0.2075, 0, 0.8871], ["Sn", "4i", 0.3912, 0, 0.1813]], "relaxed_in": "r²SCAN", "starting_structure": "a calculated one from the Open Quantum Materials Database"}, "ground_state": {"method": "r²SCAN", "program": "our DFT code", "energy_above_hull_meV_per_atom": 50, "magnetic_order": "none"}, "notes_on_the_results": {"notes": ["The remaining notes are on the crystal's structure and ground state.", "Another structure of this formula, one from OQMD in space group P2_1/c, lies 10 meV per atom below the crystal."]}, "run_times": {"this_property": ["Our DFT code, r²SCAN single point with Bader charges (6 atoms, 672 k-points): 34 s on 4 vCPUs (AMD EPYC)."]}}